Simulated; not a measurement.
{"formula": "Bi6ZnO8(SO4)2", "space_group": "C2", "property": "dielectric response", "method": {"name": "r²SCAN perturbation theory, at 0 K", "program": "dft", "known_error": "In our tests of r²SCAN on salts of Pb or Bi, without spin–orbit coupling, the static permittivity was typically 17% from the measured one and up to 68% (12 crystals), and no electronic permittivity under 10 was compared with a measurement."}, "notes": ["r²SCAN can greatly overstate the polar distortion of a salt of Pb or Bi, and the frequencies and the static permittivity may then be well off.", "The indices and the reflectance, at normal incidence, hold well below the gap and above the vibrations, and the polarisability is by Clausius and Mossotti's relation. A single permittivity is a mean over directions, and the single index and the reflectance follow from the mean electronic permittivity. The principal indices are listed lowest first, and the birefringence is their spread.", "Tensors have x along a and y in the plane of a and b, and a Born tensor is that of the atom at its site's listed position, with a row for each direction of the field. An element's sites are numbered in the structure's order.", "The listed frequencies are harmonic, at Γ and transverse, with each degenerate set given once. Stability away from Γ wasn't calculated.", "The static permittivity is for a cell that keeps its shape, so it leaves out any part from a piezoelectric strain.", "The remaining notes are on the crystal's structure and ground state.", "With spin–orbit coupling a gap in r²SCAN is usually too narrow, so it needn't be nearer the real one than the gap without."], "structure": {"cell": {"a": 15.268, "b": 5.613, "c": 11.163, "beta": 130.96}, "sites": [["Bi", "4c", 0.0208, 0, 0.6933], ["Bi", "4c", 0.1546, 0.5049, 0.6464], ["Bi", "4c", 0.16, 0.5799, 0.9946], ["Zn", "2a", 0, 0.0087, 0], ["S", "4c", 0.1507, 0.4595, 0.2906], ["O", "2b", 0, 0.2734, 0.5], ["O", "2b", 0, 0.7549, 0.5], ["O", "4c", 0.0696, 0.4878, 0.3207], ["O", "4c", 0.0909, 0.9307, 0.9482], ["O", "4c", 0.1167, 0.2433, 0.1903], ["O", "4c", 0.1381, 0.6706, 0.199], ["O", "4c", 0.163, 0.7319, 0.8139], ["O", "4c", 0.1727, 0.2353, 0.8168], ["O", "4c", 0.2288, 0.9341, 0.5624]], "relaxed_in": "r²SCAN", "starting_structure": "a guess, made by putting other elements into another crystal's structure, and relaxing or resizing it with learned potentials"}, "values": {"static_permittivity": 23.9, "electronic_permittivity": 4.32, "ionic_permittivity": 19.6, "refractive_index": 2.08, "principal_refractive_indices": [1.981, 2.091, 2.157], "birefringence": 0.175, "reflectance_below_the_gap": 0.123, "electronic_polarisability_Å3_per_formula_unit": 45.3, "static_permittivity_tensor": [[14.9, 0, -3.4], [0, 22.7, 0], [-3.4, 0, 34.2]], "electronic_permittivity_tensor": [[3.93, 0, -0.06], [0, 4.37, 0], [-0.06, 0, 4.65]], "born_charges_e": [{"site": "Bi1", "mean": 4.22, "tensor": [[3.06, 0.19, -0.18], [0.28, 4.4, -0.37], [-0.32, -0.07, 5.19]]}, {"site": "Bi2", "mean": 4.05, "tensor": [[3.13, 0.01, -0.08], [0.07, 4.38, 0], [0.31, -0.03, 4.64]]}, {"site": "Bi3", "mean": 3.93, "tensor": [[3.39, -0.17, 0.03], [-0.14, 3.78, -0.28], [-0.14, -0.44, 4.64]]}, {"site": "Zn", "mean": 2.47, "tensor": [[2.91, 0, -0.09], [0, 2.35, 0], [-0.25, 0, 2.14]]}, {"site": "S", "mean": 4.11, "tensor": [[4.95, 0.34, -0.24], [-0.15, 3.81, -0.27], [-0.2, -0.47, 3.59]]}, {"site": "O1", "mean": -2.66, "tensor": [[-1.65, 0, -0.28], [0, -3.03, 0], [-0.47, 0, -3.31]]}, {"site": "O2", "mean": -2.58, "tensor": [[-1.58, 0, 0.15], [0, -2.79, 0], [-0.15, 0, -3.37]]}, {"site": "O3", "mean": -2.11, "tensor": [[-3.22, 0.1, 0.32], [0.2, -1.45, 0.08], [0.31, 0.11, -1.66]]}, {"site": "O4", "mean": -2.26, "tensor": [[-1.95, 0.52, 0.49], [0.44, -2.35, 0.58], [0.44, 0.72, -2.46]]}, {"site": "O5", "mean": -1.91, "tensor": [[-1.65, 0.12, 0], [0.16, -2.35, -0.76], [0.05, -0.64, -1.74]]}, {"site": "O6", "mean": -1.98, "tensor": [[-2.02, -0.62, 0.71], [-0.57, -2.0, 0.67], [0.66, 0.6, -1.91]]}, {"site": "O7", "mean": -2.45, "tensor": [[-1.83, 0.18, 0.5], [0.65, -2.61, -0.18], [0.78, 0.1, -2.92]]}, {"site": "O8", "mean": -2.47, "tensor": [[-1.82, -0.08, -0.67], [-0.72, -2.64, 0.16], [-0.66, 0.62, -2.96]]}, {"site": "O9", "mean": -1.75, "tensor": [[-1.87, -0.17, -0.77], [-0.27, -1.22, -0.1], [-0.79, -0.1, -2.14]]}], "infrared_active_frequencies_cm-1": [53, 56, 59, 60, 67, 68, 74, 75, 84, 86, 87, 90, 93, 94, 97, 98, 106, 111, 114, 125, 128, 134, 135, 147, 150, 151, 162, 168, 170, 187, 220, 229, 251, 260, 263, 285, 300, 301, 326, 342, 396, 408, 416, 420, 423, 436, 437, 439, 447, 457, 465, 522, 527, 530, 544, 570, 586, 586, 594, 598, 610, 615, 636, 651, 972, 976, 1030, 1041, 1060, 1067, 1155, 1165], "permittivity_that_each_adds": [0.66, 1.42, 0.04, 0.15, 0.56, 1.01, 1.85, 0.42, 0.36, 0.08, 0.25, 1.49, 3.14, 0.15, 0.11, 0.02, 0.27, 0.09, 0.04, 0.0, 0.1, 1.7, 0.06, 0.11, 0.03, 0.06, 0.15, 0.51, 0.01, 0.24, 0.01, 0.51, 0.07, 0.48, 0.26, 0.04, 0.06, 0.95, 0.43, 0.33, 0.25, 0.07, 0.1, 0.11, 0.05, 0.03, 0.0, 0.02, 0.02, 0.0, 0.0, 0.19, 0.01, 0.13, 0.01, 0.05, 0.01, 0.01, 0.01, 0.0, 0.01, 0.0, 0.02, 0.01, 0.0, 0.0, 0.0, 0.07, 0.12, 0.01, 0.08, 0.0], "other_optical_frequencies_cm-1": [], "highest_polar_longitudinal_frequency_cm-1": 1191}, "ground_state": {"method": "r²SCAN", "program": "dft", "energy_above_hull_meV_per_atom": 0, "magnetic_order": "none"}, "notes_on_the_results": {"notes": ["Of the 19.6 that the ions add to the mean permittivity, 3.14 comes from the vibration at 93 cm⁻¹ (kinetic energy 53% O, 20% Bi, 16% S and 11% Zn), 1.85 from that at 74 cm⁻¹ (54% O, 32% Bi and 13% S) and 1.70 from that at 134 cm⁻¹ (71% O and 14% Bi). The lowest vibration that adds 0.1 or more is at 53 cm⁻¹ (59% O and 32% Bi), and adds 0.66. The polar vibrations' mean frequency, weighted by what each adds and taken over inverse squares, is 91 cm⁻¹.", "The lowest optical vibration's kinetic energy is 59% O and 32% Bi, and the highest one's 55% O and 45% S.", "The remaining notes are on the crystal's structure and ground state.", "Without spin–orbit coupling, a wide gap in r²SCAN of an oxide of Bi is typically within about 10% of the measured edge of absorption."]}, "run_times": {"this_property": ["r²SCAN DFPT Γ-point phonons, permittivity and Born charges with their ground state (25 atoms, 24 k-points, further k-points of its own for the field's response): 1.9 min on 16 vCPUs (Intel Xeon).", "r²SCAN DFPT Γ-point phonons with their ground state (25 atoms, 108 k-points): 4.5 min on 16 vCPUs (Intel Xeon).", "Together these used 1.7 vCPU-hours."]}}